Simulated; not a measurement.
{"formula": "La8Co3Zn2", "space_group": "P2/m", "property": "magnetic ground state among collinear orders", "method": {"name": "r²SCAN", "program": "dft", "known_error": "On metals of V to Ni other than oxides and halides in our tests, it told rightly whether a magnet has a net moment or is an antiferromagnet in 82 of 96, made strong magnets' net moments 14% too large on average, and gave moments to 13 of 22 that have no magnetic order. Its competing phases and elements may have used any of our builds. Put on one zero, their energies agreed within 0.13 meV per atom in nine of ten, but about one magnetic run in fifty ended in another state."}, "notes": ["r²SCAN puts the magnetic metals Cr, Fe and Co too low in energy beside many of their compounds, so one that has been made can seem unstable, most of all where that element is among its competing phases."], "structure": {"cell": {"a": 8.154, "b": 4.966, "c": 9.6, "beta": 101.36}, "sites": [["La", "2m", 0.1721, 0, 0.4188], ["La", "2m", 0.3096, 0, 0.0975], ["La", "2n", 0.0142, 0.5, 0.8226], ["La", "2n", 0.417, 0.5, 0.6574], ["Co", "1a", 0, 0, 0], ["Co", "2n", 0.2973, 0.5, 0.3115], ["Zn", "2m", 0.2135, 0, 0.7654]], "relaxed_in": "r²SCAN", "starting_structure": "a calculated one from the Alexandria database"}, "values": {"magnetic_order": "none", "kind_of_order_is_decided_in_this_method": true, "net_moment_μB_per_formula_unit": 0.0}, "ground_state": {"method": "r²SCAN", "program": "dft", "energy_above_hull_meV_per_atom": 117}, "notes_on_the_results": {"notes": ["No lower state came from starting with parallel spins. The first, coarse run had moments, which died in the relaxation."]}}